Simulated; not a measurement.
{"formula": "CsScInTe3", "space_group": "P2_1/m", "property": "electric field gradients and quadrupole couplings", "method": {"name": "r²SCAN+rVV10", "program": "dft", "known_error": "In our tests on 74 crystals, 83 quadrupole couplings of various elements lay typically 10% from the measured ones, and within 25% four times in five, though small ones can be far off."}, "notes": ["The gradients are for atoms at rest. Vzz is the tensor's principal value of largest size. A coupling is the size of eQVzz/h, for the isotope's tabulated quadrupole moment Q (Stone, IAEA, INDC(NDS)-0833, 2021). A site's number counts its element's sites in the structure's order.", "Spin–orbit coupling is left out, which can move the gradients at and beside In and Te. In our tests it moved some heavy elements' by next to nothing, and Bi's in Bi₂Se₃ by over half."], "caution": "Some of these results are doubtful; see the notes after them.", "values": {"sites": {"Cs": {"Vzz_1e21_V_per_m2": 5.77, "asymmetry": 0.76, "isotope": "133Cs", "quadrupole_coupling_size_MHz": 0.478, "highest_NQR_line_MHz": 0.096}, "Sc": {"Vzz_1e21_V_per_m2": -1.11, "asymmetry": 0.32, "isotope": "45Sc", "quadrupole_coupling_size_MHz": 5.9, "highest_NQR_line_MHz": 1.25}, "In": {"Vzz_1e21_V_per_m2": 3.33, "asymmetry": 0.66, "Vzz_axis": "along b", "isotope": "115In", "quadrupole_coupling_size_MHz": 62.2, "highest_NQR_line_MHz": 9.99}, "Te1": {"Vzz_1e21_V_per_m2": 24.9, "asymmetry": 0.17}, "Te2": {"Vzz_1e21_V_per_m2": null}, "Te3": {"Vzz_1e21_V_per_m2": -18.2, "asymmetry": 0.9}}}, "structure": {"cell": {"a": 9.664, "b": 4.153, "c": 11.742, "beta": 110.95}, "sites": [["Cs", "2e", 0.2229, 0.25, 0.2782], ["Sc", "2e", 0.6327, 0.25, 0.1505], ["In", "2e", 0.1219, 0.25, 0.5739], ["Te", "2e", 0.1385, 0.25, 0.8196], ["Te", "2e", 0.5921, 0.25, 0.8938], ["Te", "2e", 0.6598, 0.25, 0.4113]], "relaxed_in": "r²SCAN+rVV10", "starting_structure": "a calculated one from the Alexandria database"}, "ground_state": {"method": "r²SCAN+rVV10", "program": "dft", "energy_above_hull_meV_per_atom": 54, "magnetic_order": "none"}, "notes_on_the_results": {"notes": ["In 10²¹ V/m², Vzz comes out as −6.57 (asymmetry 0.14) at Te2. That isn't given as a value, since it changes much with the k-points.", "By Löwdin's projections, In's p orbital along the axis of Vzz holds 0.57 electrons, and the two across it 0.61 each on average. These counts move charge from anions to cations, so they compare only between sites with like neighbours, and to about 0.03 electron. In our tests an imbalance of under 0.2 electron followed the gradient poorly.", "At Cs, Sc, Te1 and Te3, a coarser mesh of k-points may change the gradient by up to a quarter, or by 0.04 × 10²¹ V/m² where it is small.", "Where the asymmetry is near 1, Vzz's sign and axis say little.", "The remaining notes are on the crystal's structure and ground state.", "Spin–orbit coupling takes the ground state's density of states at the Fermi level from 0.31 to 0.23 per eV per atom."]}, "run_times": {"this_property": ["r²SCAN+rVV10 single point with electric field gradients, 2 runs (12 atoms): 31 s (200 k-points) and 43 s (432 k-points) on 16 vCPUs (Intel Xeon).", "r²SCAN+rVV10 single point (12 atoms, 200 k-points): 51 s on 16 vCPUs (Intel Xeon).", "Together these used 33 vCPU-minutes."]}}